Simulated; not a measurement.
{"formula": "La8In3", "space_group": "C2/m", "property": "Bader charges", "method": {"name": "r²SCAN, with Bader's analysis of the density", "program": "our DFT code", "known_error": "In our tests on over 100 crystals, our DFT code's and VASP's mean charges of an element differed by 0.01 e in the median, and by about 0.3 e at most, in perchlorates, where our DFT code's match a calculation with all the electrons."}, "notes": ["Sites are numbered by element in the order of the structure's list, and are given only where an element's atoms differ by 0.05 e or more.", "A Bader charge is not an oxidation state: in a salt it's usually smaller, and in an alloy it also counts how the atoms share the space.", "Our own script averages the atoms' charges, and gives any maximum of the density on a bond between two like atoms of a non-metal or metalloid to those atoms.", "Electrons between the atoms, as in an electride, count as an atom's unless the density has a maximum there."], "caution": "The crystal's structure or ground state is in some doubt; see the notes after the results.", "structure": {"cell": {"a": 11.587, "b": 4.82, "c": 13.151, "beta": 102.82}, "sites": [["La", "4i", 0.1925, 0, 0.2712], ["La", "4i", 0.2808, 0, 0.9184], ["La", "4i", 0.3747, 0, 0.5427], ["La", "4i", 0.4518, 0, 0.1844], ["In", "2a", 0, 0, 0], ["In", "4i", 0.0979, 0, 0.6423]], "relaxed_in": "r²SCAN", "starting_structure": "a calculated one from the Alexandria database"}, "values": {"mean_charges_e": {"La": 0.58, "In": -1.55}, "charges_of_unlike_sites_e": {"La1": 0.55, "La2": 0.55, "La3": 0.75, "La4": 0.48, "In1": -1.62, "In2": -1.51}, "mean_basin_volumes_Å3": {"La": 30.2, "In": 38.9}}, "ground_state": {"method": "r²SCAN", "program": "our DFT code", "energy_above_hull_meV_per_atom": 33, "magnetic_order": "antiferromagnetic"}, "notes_on_the_results": {"notes": ["The remaining notes are on the crystal's structure and ground state.", "DFT often gives a metal weak moments that the real one lacks, so this one's may not be real."]}, "run_times": {"this_property": ["Our DFT code, r²SCAN single point with Bader charges, 2 runs (11 atoms, 288 k-points, spin-polarised): 3.2 to 4.0 min each on 16 vCPUs (AMD EPYC)."]}}